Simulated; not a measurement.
{"formula": "C14H14Cu2I2N4", "space_group": "C2/c", "property": "band gap under pressure", "method": {"name": "r²SCAN+rVV10, from cells of slightly less and more volume with the shape and atoms relaxed, at 0 K", "program": "dft", "known_error": "In our tests of r²SCAN on nine mostly stiff crystals without moments, the gap's dE/d ln V was on average 1.0 eV from the measured one and its dE/dP 7 meV per GPa, though a soft crystal's error per GPa can be many times that."}, "notes": ["Its molecules, chains or layers are only weakly bound to one another, so the modulus, and any slope per GPa, is rough.", "The slopes leave out spin–orbit coupling, which can change them.", "The remaining notes are on the crystal's structure and ground state.", "r²SCAN binds monovalent Cu in halides too weakly against divalent Cu and the metal, by 0.3 to 0.5 eV for each Cu atom in our tests against measurement. So it makes the real CuCl, CuBr and CuI unstable, and halides with less Cu too stable.", "r²SCAN+rVV10 puts Cu's and Ag's filled d levels too high, so such a compound's gap is typically 0.6 to 1.1 eV too narrow, and can close."], "caution": "Some of these results are doubtful; see the notes after them.", "values": {"gap_slope_with_pressure_meV_per_GPa": -43.0, "gap_slope_with_log_volume_eV": 0.61, "least_direct_gap_slope_with_log_volume_eV": 0.56, "hydrostatic_bulk_modulus_GPa": 14.3}, "structure": {"cell": {"a": 18.891, "b": 8.818, "c": 10.481, "beta": 107.39}, "sites": [["Cu", "8f", 0.032, 0.1115, 0.4635], ["C", "8f", 0.0812, 0.3516, 0.3273], ["C", "8f", 0.0861, 0.4694, 0.2288], ["C", "8f", 0.1375, 0.3417, 0.4578], ["C", "8f", 0.1731, 0.2223, 0.6637], ["C", "8f", 0.2022, 0.4289, 0.4923], ["C", "8f", 0.2395, 0.3013, 0.7039], ["C", "8f", 0.2457, 0.0941, 0.3843], ["N", "8f", 0.0276, 0.2532, 0.3086], ["N", "8f", 0.1235, 0.2403, 0.5438], ["H", "8f", 0.0451, 0.4511, 0.1321], ["H", "8f", 0.0774, 0.4178, 0.7654], ["H", "8f", 0.141, 0.4688, 0.2146], ["H", "8f", 0.1577, 0.1419, 0.729], ["H", "8f", 0.1934, 0.0338, 0.3594], ["H", "8f", 0.2125, 0.5099, 0.4223], ["H", "8f", 0.221, 0.2186, 0.1985], ["I", "8f", 0.0836, 0.1607, 0.961]], "relaxed_in": "r²SCAN+rVV10", "starting_structure": "a measured one from the Crystallography Open Database"}, "ground_state": {"method": "r²SCAN+rVV10", "program": "dft", "energy_above_hull_meV_per_atom": 226, "band_gap_eV": 1.17, "band_gap_with_spin_orbit_eV": 1.16, "magnetic_order": "none"}, "notes_on_the_results": {"notes": ["With 2% less and more volume (steps of 0.02 in ln V), and the shape and atoms relaxed, the pressure changes by +0.31 and −0.26 GPa, which is a bulk modulus of 14.3 GPa. Each 1% of volume changes a by 0.25%, b by 0.38% and c by 0.37%, and the angles too.", "The r²SCAN+rVV10 gap changes by −13 meV when squeezed and by +12 meV when stretched, so dE/d ln V is 0.61 eV and dE/dP is −43.0 meV per GPa.", "The least direct gap changes by −12 meV when squeezed and by +11 meV when stretched, so its dE/d ln V is 0.56 eV and its dE/dP is −39.1 meV per GPa.", "A slope of under 1 eV in the volume is within the method's error, so even its sign is unsure.", "The remaining notes are on the crystal's structure and ground state.", "Its volume ends 5% smaller than in the measured structure from which it began. The calculation leaves out thermal and zero-point expansion."]}, "run_times": {"this_property": ["r²SCAN+rVV10 relaxation in a fixed cell, 9 runs (72 atoms, 50 k-points): from 25 s (1 step) to 85 s (9 steps) on 16 vCPUs (Intel Xeon), summing to 8.4 min.", "r²SCAN+rVV10 single point with band energies, 3 runs (72 atoms, 15 k-points, bands at 32 k-points): 22 to 29 s each on 16 vCPUs (Intel Xeon), summing to 78 s.", "Together these used 2.6 vCPU-hours."]}}